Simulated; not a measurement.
{"formula": "SI2O6", "space_group": "C2/c", "property": "point defect", "of": {"defect": "interstitial Li"}, "method": {"name": "r²SCAN+rVV10 supercell at one k-point, searched from several starting structures in PBEsol, corrected for its size, and set against HSE06's band edges", "program": "VASP 6.6.1, with our DFT code for the band edges and the permittivity, and pydefect 0.10.1 for the correction"}, "notes": ["Charges from +1 to −1 were calculated, in a supercell of 54 atoms whose images lie 9.8 Å apart. There, at one mean-value k-point, away from Γ, VASP relaxed seven defect structures with PBEsol, and then, with r²SCAN+rVV10, the best at each charge that the defect held. A relaxation stops, often at its first step in the second functional, once it is predicted to gain under 4 meV more in the first or 8 meV in the second, and that gain is counted. One that runs out of steps may have up to 50 meV left. The size correction (after Kumagai and Oba) uses a static permittivity of 4 to 47 by axis.", "Only its likeliest places were calculated, so a lower one may have been missed. Only the nearest neighbours are listed, so longer bonds may be left out. HSE06 often makes so wide a gap too narrow, by a few tenths of an eV or, in the widest, by over 2 eV, so levels may lie further from one edge or both than is given, and one just inside the true gap may be missed. The edges' error also passes into the formation energies of charged states, and of those with a shallow or localised carrier.", "The remaining notes are on the crystal's structure and ground state.", "The gap in r²SCAN+rVV10 is typically 20 to 30% too narrow, by our tests."], "caution": "Some of these results are doubtful; see the notes after them.", "values": {"host_band_gap_eV": 3.08, "stable_charges": [1, 0], "further_charges_may_be_stable": true, "transition_levels": [{"charges": "+1/0", "above_valence_band_eV": 2.08, "below_conduction_band_eV": 1.0, "kind": "electron localised at the defect"}], "formation_energy_with_fermi_level_at_valence_band_top_eV": {"+1": -0.14, "0": 1.94}, "formation_energy_with_fermi_level_in_mid_gap_eV": 1.4, "growth_for_these_energies": {"chemical_potentials_from_elements_at_0_K_eV": {"Li": -4.86}, "in_equilibrium_with": ["solid S₂I₂O₁₁ from the Materials Project", "solid S₄I₂O₁₅ from the Materials Project", "solid Li₂S₂O₇ from the Materials Project"]}, "unpaired_electrons": {"+1": 0, "0": 1}, "capture_of_a_carrier": {"charge_before": 0, "captures": "hole", "zero_phonon_line_eV": 2.08, "relaxation_energy_eV": 1.56, "mean_phonon_energy_meV": 37, "huang_rhys_factor": 41.9, "classical_barrier_to_nonradiative_capture_eV": 0.04, "emission_peak_if_radiative_eV": null, "emission_width_at_300_K_eV": null}}, "structure": {"cell": {"a": 15.198, "b": 4.681, "c": 9.826, "beta": 125.14}, "sites": [["S", "4e", 0, 0.1852, 0.25], ["I", "8f", 0.1635, 0.2898, 0.7531], ["O", "8f", 0.0215, 0.3615, 0.1471], ["O", "8f", 0.0947, 0.0025, 0.3686], ["O", "8f", 0.2159, 0.4902, 0.1417]], "relaxed_in": "r²SCAN+rVV10", "starting_structure": "a calculated one from the Materials Project"}, "ground_state": {"method": "r²SCAN+rVV10", "program": "our DFT code", "energy_above_hull_meV_per_atom": 0, "magnetic_order": "none"}, "notes_on_the_results": {"notes": ["Aligned by the mean electrostatic potential, HSE06's valence-band top lies 0.58 eV below r²SCAN+rVV10's, and its conduction-band bottom 0.30 eV above r²SCAN+rVV10's, whose gap is 2.21 eV with the supercell's settings. These values leave out spin–orbit coupling, which narrows the ground state's gap by 0.10 eV. Unless it is said below, a deep level stays put while those edges move, so its depth changes by that edge's shift.", "At the level (+1/0) the electron is localised in an antibonding orbital around one I (one with 4 O neighbours). Its energy is taken from the orbital that it fills, in the distorted cell with that orbital empty, since r²SCAN would spread it out, and moves with the conduction-band bottom from r²SCAN to HSE06.", "At a charge of +1, it has 4 O at 1.92 to 1.97 Å. At a charge of −1, it has 4 O at 1.94 to 2.30 Å, and one O atom has moved 0.9 Å away from it. At a charge of 0 the defect has the localised electron. 44% of its orbital is on one I, with 41% in all on three O nearby. The I's 4 bonds to O, of 1.94 to 2.53 Å, lengthen by between 0.09 and 0.26 Å. At one O, the angle between its two bonds closes from 128° to 112°.", "By these energies the crystal can't form from I₂ and O₂ at 1000 K and 1 bar (−1.06 eV for I and −1.10 eV for O), so the growth that needs the least of those gases is taken, whether or not it is the best. From its element at 0 K, whatever else that would form, it costs 4.86 eV less.", "At a charge of 0 the defect can capture a hole from the valence-band top, which frees 2.08 eV. The atoms then move, by 5.9 amu^½ Å in mass-weighted distance, and give 1.56 eV to phonons, so the emission peaks at 0.52 eV. Of that relaxation, 0.32 eV is the correction for the cell's size, mostly for the ions' polarisation beyond it. The motion and its forces are only those within the cell. By the forces that set off that motion, the phonons' mean energy is 37 meV, and so the Huang–Rhys factor is 42. That makes the band 0.57 eV wide at half its height in the cold, and 0.72 eV at 300 K. The two states' parabolas cross 0.04 eV up, which is the classical barrier to capture without light. Any error in HSE06's gap passes into these energies. Stiff modes rule the phonons' mean energy, so the Huang–Rhys factor is a lower bound. By these energies so much of what the capture frees goes to phonons that it would hardly give light, so its peak and width are only for information. The hole is taken from its band's edge, though by this method it first traps itself in this crystal, by 0.56 eV, which would lower the zero-phonon line by as much. In our tests in GaN, this method's emission peaks were 0.15 to 0.9 eV too low.", "At a charge of −1 at least one starting structure didn't settle, or rearranged the whole cell, and is left out. At a charge of −1 the defect has more electrons than its kind usually holds. The extra electrons may be trapped on the host's atoms beside it, and no run shows whether they would be lower if trapped far away.", "A charge more negative than 0 would be unusual for this defect, and isn't counted. By this method an electron also traps itself in the perfect crystal, by 0.66 eV, so no more than the rest of its depth binds it to the defect. Whether a charge more negative than 0 is stable isn't known, since that turns on an energy that this method can't give.", "These numbers aren't settled, and are only for information. With the Fermi level at the valence-band top, the formation energy came out at 4.74 eV at a charge of −1. Counted from the valence-band top, the runs put the level (0/−1) at 2.80 eV.", "With the Fermi level less than 0.14 eV above the valence-band top its energy is below zero, so it would form until it had pushed the Fermi level back."], "on_the_method": {"known_error": "This sort of defect wasn't checked systematically, but donors' levels deeper than 0.1 eV were 0.4 eV from measured ones on average, and anion vacancies' 0.6 eV; formation energies were 0.5 eV off for Schottky and Frenkel pairs, nearly all in halides, and a like calculation of neutral oxygen vacancies was 0.8 eV off."}}, "run_times": {"this_property": ["Our DFT code, r²SCAN single point (18 atoms, 40 k-points): 10 s on 4 vCPUs (AMD EPYC).", "Our DFT code, r²SCAN single point (18 atoms, 135 k-points): 12 s on 16 vCPUs (AMD EPYC).", "Our DFT code, r²SCAN single point with band energies (18 atoms, 40 k-points, bands at 86 k-points): 11 s on 16 vCPUs (AMD EPYC).", "Our DFT code, r²SCAN single point with band energies, 2 runs (18 atoms, 40 k-points): 13 s (bands at 18 k-points) and 17 s (bands at 26 k-points) on 4 vCPUs (AMD EPYC).", "Our DFT code, HSE06 single point with band energies (18 atoms, 45 k-points, bands at 5 k-points): 2.6 min on 16 vCPUs (AMD EPYC).", "Our DFT code, r²SCAN single point with band energies (18 atoms, 81 k-points, bands at 4 k-points): 16 s on 4 vCPUs (AMD EPYC).", "Our DFT code, r²SCAN DFPT Γ-point phonons, permittivity and Born charges with their ground state (18 atoms, 60 k-points, further k-points of its own for the field's response): 72 s on 16 vCPUs (AMD EPYC).", "Our DFT code, r²SCAN DFPT Γ-point phonons with their ground state (18 atoms, 225 k-points): 93 s on 16 vCPUs (AMD EPYC).", "pydefect, finite-size charge corrections, 15 runs: 2 to 4 s each on 4 vCPUs, summing to 45 s.", "Its runs, timed or not, include those on the perfect crystal, and any on an element, but not those behind its hull of competing phases."]}}